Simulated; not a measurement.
{"formula": "NbCo2Rh", "space_group": "P4/mmm", "property": "magnetocrystalline anisotropy and orbital moments", "method": {"name": "r²SCAN with spin–orbit coupling, in the projected form, by second variation, summed by tetrahedra, without the spins' canting", "program": "dft", "known_error": "On 20 ferromagnetic metals in our tests, given their measured structures and orders, it had the measured easy direction for 16 and the anisotropy constant within a factor of two for 10, but another order can reverse its sign. r²SCAN has no unique form for spins that can tilt. On 60 random magnets with small cells, in the DFT code but with smearing, older PAW data and coarser k-meshes, the spin–orbit part in its multicollinear form, which we trust less, differed from the projected form's by a median of 21%, and had the other sign for 6."}, "notes": ["The anisotropy field is 2K/M, the magnetic hardness is √(K/μ₀M²), and the bound on the energy product is for a coercivity as large as that field.", "The anisotropy is for 0 K, and includes the dipolar energy. We haven't tested the orbital moments against measurements.", "The remaining notes are on the crystal's structure and ground state.", "r²SCAN puts the magnetic metals Cr, Fe and Co too low in energy beside many of their compounds, so one that has been made can seem unstable, most of all where that element is among its competing phases.", "r²SCAN can give a metal moments that are too large, or that the real one lacks, and can choose the wrong order."], "values": {"anisotropy_constant_MJ_per_m3": 0.79, "anisotropy_energy_meV_per_magnetic_atom": 0.13, "easy_axis": "c", "direction_is_clear_of_the_k_point_error": true, "anisotropy_field_T": 4.9, "magnetic_hardness_parameter": 2.48, "bound_on_the_energy_product_kJ_per_m3": 32, "spin_magnetisation_T": 0.4, "orbital_moments_μB": {"spins along c": {"Nb": -0.004, "Co": 0.061}, "spins along a": {"Nb": -0.007, "Co": 0.056}}}, "structure": {"cell": {"a": 3.705, "c": 3.79}, "sites": [["Nb", "1a", 0, 0, 0], ["Co", "2e", 0, 0.5, 0.5], ["Rh", "1c", 0.5, 0.5, 0]], "relaxed_in": "r²SCAN", "starting_structure": "a calculated one from the Alexandria database"}, "ground_state": {"method": "r²SCAN", "program": "dft", "energy_above_hull_meV_per_atom": 42, "magnetic_order": "ferromagnetic"}, "notes_on_the_results": {"notes": ["Spin–orbit coupling is added to the collinear state by second variation. In r²SCAN the spin moments within atomic spheres are Nb −0.37, Co 1.28 μB. The magnetic atoms are taken to be those of Co.", "The easy axis is c. Spins at right angles to it, along a, cost 0.128 meV per magnetic atom more, so K = 0.79 MJ/m³, to within about 0.10 from the k-points and how they are summed.", "In meV per magnetic atom, the energy along a less that along c is made of +0.112 from spin–orbit coupling in second variation with smearing, +0.031 from removing the smearing and −0.015 from the dipolar fields between the atoms (without a sample's shape). Half the change in each element's spin–orbit energy is Nb +0.054, Co +0.080, Rh −0.028. That splits what two elements cause together equally between them, and would add up to the first part if second order were exact.", "Orbital moments are means over a site's atoms, projected on orthogonalised (Löwdin) atomic orbitals, in second variation, and positive where parallel to the atom's spin.", "The dipolar part is summed over the spin density of the run without spin–orbit coupling. It leaves out each atom's field on itself, taking an atom to be all the points that lie nearest to it.", "In its projected form, r²SCAN sees the spin density only along the direction that is being tested, so a tilt of the spins away from that direction has no exchange field. Symmetry lets the spins cant when they lie along some of these directions. The projected form leaves out the energy of that canting, which can exceed the whole anisotropy, and reverse its sign.", "The finest k-mesh has 18,522 points. The directions' energies are summed on it by tetrahedra, which have no smearing but converge more slowly with the k-mesh. The density, the spin and orbital moments and the elements' shares have a Gaussian smearing of 0.1 eV. The PAW data and the cutoff, of 561 eV, are the defaults of the DFT code."]}, "run_times": {"this_property": ["r²SCAN single point (4 atoms, 686 k-points, spin-polarised): 10 s on 4 vCPUs (Intel Xeon).", "NumPy and SciPy, dipolar sum over the spin density: 1 s on 4 vCPUs (Intel Xeon).", "r²SCAN single point with force-theorem magnetic anisotropy, continued from the converged state, 2 runs (4 atoms, 686 k-points, spin-polarised): 63 s (5,488-point k-mesh for the non-self-consistent bands) and 2.2 min (18,522-point k-mesh for the non-self-consistent bands) on 4 vCPUs (Intel Xeon).", "Together these used 14 vCPU-minutes."]}}